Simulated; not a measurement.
{"formula": "Ti2Cr", "space_group": "I4/mmm", "property": "Bader charges", "method": {"name": "r²SCAN, with Bader's analysis of the density", "program": "our DFT code", "known_error": "In our tests on over 100 crystals, our DFT code's and VASP's mean charges of an element differed by 0.01 e in the median, and by about 0.3 e at most, in perchlorates, where our DFT code's match a calculation with all the electrons."}, "notes": ["A Bader charge is not an oxidation state: in a salt it's usually smaller, and in an alloy it also counts how the atoms share the space.", "Our own script averages the atoms' charges, and gives any maximum of the density on a bond between two like atoms of a non-metal or metalloid to those atoms.", "Electrons between the atoms, as in an electride, count as an atom's unless the density has a maximum there.", "The remaining notes are on the crystal's structure and ground state.", "r²SCAN puts the magnetic metals Cr, Fe and Co too low in energy beside many of their compounds, so one that has been made can seem unstable, most of all where that element is among its competing phases.", "r²SCAN can give a metal moments that are too large, or that the real one lacks, and can choose the wrong order.", "r²SCAN's large moments on Cr made several metals' volumes over 5% too large in our tests."], "caution": "The crystal's structure or ground state is in some doubt; see the notes after the results.", "values": {"mean_charges_e": {"Ti": 0.49, "Cr": -0.98}, "mean_basin_volumes_Å3": {"Ti": 14.5, "Cr": 20.3}}, "structure": {"cell": {"a": 3.16, "c": 9.866}, "sites": [["Ti", "4e", 0, 0, 0.3339], ["Cr", "2a", 0, 0, 0]], "relaxed_in": "r²SCAN", "starting_structure": "a calculated one from the Open Quantum Materials Database"}, "ground_state": {"method": "r²SCAN", "program": "our DFT code", "energy_above_hull_meV_per_atom": 64, "magnetic_order": "antiferromagnetic"}, "notes_on_the_results": {"notes": ["The remaining notes are on the crystal's structure and ground state.", "In its magnetic order, a distortion strains the crystal by up to 0.9%, which is averaged out in the structure that is given."]}, "run_times": {"this_property": ["Our DFT code, r²SCAN single point with Bader charges (6 atoms, 900 k-points, spin-polarised): 72 s on 4 vCPUs (Intel Xeon)."]}}